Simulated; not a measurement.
{"fragment": "Co(tmeda)Cl2", "formula": "CoC6H16N2Cl2", "abbreviations": {"tmeda": "tetramethylethylenediamine, C6H16N2"}, "face": "Co(0001)", "about": "Part of a network of reactions for the thermal atomic layer deposition of Co on itself. The slab was cut from the crystal at rev-vdW-DF2's lattice (a = 2.478, c = 4.003 Å), and is 6.0 Å thick, with its lowest 50% of atoms held. It's a magnet in rev-vdW-DF2, with up to 1.7 μB on an atom, and the learned potentials that proposed its structures take no spin. In rev-vdW-DF2's tests of this slab with Cl, CO and an adatom, a finer k-mesh than the energies' moved an energy of adsorption by up to 0.02 eV (1.2%), a wider cell (where the site was the same) by 0.01 eV (0.7%), and more held layers by 0.02 eV (0.9%), where the percentages are of those energies' mean size. r²SCAN+rVV10 makes the clean slab a stronger magnet than rev-vdW-DF2 does (1.80 μB an atom against 1.67), and can stand apart on it: counted from CH₄ and H₂, it puts a C atom 0.67 eV higher, against at most 0.13 on the pure metals without spin.", "method": "Plane-wave PAW DFT. rev-vdW-DF2 made the structures and vibrations, from starts that learned potentials proposed, and r²SCAN+rVV10, optB88-vdW and RPBE are single points on those structures. optB88-vdW is close kin to rev-vdW-DF2, so their agreement shows little, and RPBE has no dispersion, so it binds large fragments too weakly. A star marks what is adsorbed. Each fragment is alone in its cell on a clean face, where a film that grows is crowded and rough. Energies are electronic, with no zero-point energy unless they say so. The slab is Co100, with its lowest 50 atoms held, in a cell of 1.33 nm² by 25 Å, with a dipole correction. Its k-mesh is 2×2 shifted for structures and 2×2 shifted for energies, which are extrapolated from a Gaussian smearing of 0.2 eV. Each energy had a search for lower electronic states. rev-vdW-DF2's also tested for a magnet, and the other methods have spin only where it found one. Free molecules and solids were relaxed in rev-vdW-DF2 too, in cells and meshes of their own, and each method has one cutoff for them and the slab. Atoms count as bonded within 1.22 times the sum of their covalent radii plus 0.1 Å, and hollows of different stacking aren't told apart. Wavenumbers are with the slab held still, so by the reduced mass the stretch of a bond to one of its atoms is too low, by up to about half where that atom is much the lighter.", "search": "The learned potential PET-MAD relaxed 112 starts, which were made by bringing the free molecule down onto the face, and as that could put its centre on the slab, 72 more that were docked. It then tried 96 changes to the lowest. Another learned potential relaxed 144 more starts. DFT relaxed 4 of the proposed structures.", "known_errors": ["Against 9 binding energies of H, O and small molecules on Ru, Rh and Ir, derived from measurements, the mean absolute error was 0.33 eV (29% of the mean size) in rev-vdW-DF2, 0.49 (43%) in r²SCAN+rVV10, 0.33 (29%) in optB88-vdW and 0.29 (25%) in RPBE. In rev-vdW-DF2, all of them were too strong. RPBE's error is mostly that of NH₃ and two alkanes, which it binds too weakly or not at all. In rev-vdW-DF2, 7 differences between them of over 0.2 eV (0.61 on average) were 25% off, and 100% had the right sign. So rev-vdW-DF2 missed our pass mark (0.2 eV and 25%, with differences under 50% off and 85% right in sign). Trends between faces are barely tested. No measured case had a halogen, a precursor or a large ligand, or was on Mo or a compound.", "In all 26 whole reactions that were checked against tabulated enthalpies (of metal halides, carbonyls and RuO₄), all four methods put the way from the gaseous precursor to the film too far uphill, by a mean 1.6 to 1.9 eV a molecule (47% to 57% of the mean size). Their spread doesn't show this error, and how it's shared among the steps is unknown.", "A random 75 early fragments were searched again, about three times as hard and from another seed. In rev-vdW-DF2 that found a state over 0.1 eV lower (3% of a mean formation energy) in 6 of them, by at most 0.8 eV. The larger ones among them had had about 50 to 65 starts on PET-MAD, where later ones have 112."], "first_starts_that_became_something_else_on_PET-MAD": {"Co(tmeda)* + 2 Cl*": 43, "CoH(CH3N(CH)CH2CH2N(CH3)CH3)Cl* + Cl* + H*": 1}, "adsorption_energy_eV": {"reaction": "Co(tmeda)Cl2(g) → Co(tmeda)Cl2*", "unpaired_electrons_in_the_gas": 3, "rev-vdW-DF2": -3.11, "r²SCAN+rVV10": -3.31, "optB88-vdW": -3.1, "RPBE": -0.66, "range": "2.65 eV, 104% of their mean size (0.21 eV without RPBE)", "signs": "agree"}, "formation_energy_eV": {"reaction": "Co(solid) + 6 CH4(g) + 2 NH3(g) + 2 HCl(g) → Co(tmeda)Cl2* + 8 H2(g)", "rev-vdW-DF2": 2.04, "r²SCAN+rVV10": 1.7, "optB88-vdW": 1.72, "RPBE": 6.0, "range": "4.30 eV, 150% of their mean size (0.34 eV without RPBE)", "signs": "agree"}, "desorption": {"about": "Whole, by detailed balance with an ideal gas, assuming that every collision sticks with no barrier, on 15 sites a nm². It may react sooner. The adsorbate's atoms vibrate harmonically on a rigid slab, with imaginary modes and those under 50 cm⁻¹ raised to that, which understates the entropy of what is loosely bound.", "°C": [200, 300, 400], "rev-vdW-DF2_zero_point_change_on_adsorbing_eV": 0.02, "free_energy_of_adsorption_at_10_Pa_eV": {"rev-vdW-DF2": [-1.59, -1.28, -0.98], "r²SCAN+rVV10": [-1.78, -1.48, -1.17], "optB88-vdW": [-1.58, -1.27, -0.97]}, "log10_rate_constant_per_s": {"rev-vdW-DF2": [-13.2, -7.6, -3.7], "r²SCAN+rVV10": [-15.3, -9.3, -5.1], "optB88-vdW": [-13.1, -7.5, -3.6], "range": [2.2, 1.8, 1.5]}, "unbound_at_this_structure_or_too_weakly_bound_for_a_rate_in": ["RPBE"]}, "in_rev-vdW-DF2": {"bonded": "Co to 2 Co; Cl to 3 Co (×2)", "bonds_to_the_slab_Å": {"Co1–Co(s)": [2.33, 2.34], "Cl26–Co(s)": [2.34, 2.35, 2.51], "Cl27–Co(s)": [2.33, 2.35, 2.48]}, "own_bonds_Å": {"Co1–N6": 2.2, "C2–N6": 1.48, "N6–C7": 1.48, "N6–C11": 1.48, "C11–C14": 1.52, "Co1–N17": 2.19, "C14–N17": 1.48, "N17–C18": 1.48, "N17–C22": 1.48}, "bader_charge_e": -0.45, "bader_charges_e": {"Co1": 0.54, "C2": 0.28, "N6": -0.95, "C7": 0.29, "C11": 0.31, "C14": 0.31, "N17": -0.95, "C18": 0.28, "C22": 0.29, "Cl26": -0.56, "Cl27": -0.56}, "work_function_eV": {"clean": 5.22, "with_it": 3.48}, "d_band_centre_of_the_bonded_atoms_when_clean_eV": -1.39, "moment_of_the_cell_μB": {"clean": 165.6, "with_it": 167.22}, "largest_move_of_a_slab_atom_Å": 0.06, "wavenumbers_cm-1": "41 63 70 72 81 91 95 113 129 136 143 186 193 207 209 220 233 235 265 271 276 298 317 376 380 436 439 457 484 576 758 785 917 937 986 987 999 1023 1046 1081 1082 1100 1143 1167 1188 1221 1223 1265 1267 1332 1365 1385 1388 1409 1418 1421 1427 1429 1431 1440 1440 1448 1451 1453 1454 2883 2885 2886 2891 2892 2898 2964 2965 2977 2984 2985 2997 3045 3048 3054 3057", "poses_and_their_eV_above_it_on_the_structures_mesh": [["Co to 2 Co; Cl to 3 Co (×2)", 0.0], ["Cl to 3 Co", 1.76]], "structure_Å": "Co1 0.00 0.00 1.99; C2 -1.78 -2.10 3.46; H3 -2.59 -1.38 3.31; H4 -2.00 -2.71 4.36; H5 -1.73 -2.76 2.59; N6 -0.49 -1.39 3.62; C7 0.55 -2.43 3.81; H8 0.63 -3.03 2.89; H9 1.52 -1.98 4.02; H10 0.27 -3.10 4.65; C11 -0.56 -0.50 4.81; H12 -0.53 -1.10 5.74; H13 -1.53 0.01 4.78; C14 0.57 0.51 4.80; H15 0.54 1.11 5.73; H16 1.54 0.00 4.77; N17 0.50 1.39 3.61; C18 1.80 2.09 3.45; H19 1.74 2.75 2.57; H20 2.60 1.36 3.29; H21 2.02 2.70 4.35; C22 -0.53 2.44 3.80; H23 -1.51 1.99 4.00; H24 -0.61 3.03 2.88; H25 -0.25 3.10 4.64; Cl26 -2.67 0.79 1.93; Cl27 2.67 -0.83 1.92; Co(s) 1.28 -0.03 0.03; Co(s) -1.26 -0.05 0.03; Co(s) -3.75 -0.06 0.03; Co(s) -2.48 2.16 0.04; Co(s) 2.51 -2.22 0.03; Co(s) 3.76 -0.01 0.03"}, "doubts": ["Some of these results are doubtful; see the notes after them."], "notes_on_the_results": {"doubts": ["It is 1.76 eV higher in rev-vdW-DF2 in the lowest pose found with no bond past the usual limit.", "In DFT 1 of its 4 starts didn't stay whole, and the lowest of those became Co(tmeda)* + 2 Cl*, so this minimum may be a high and short-lived one, whose energy is no guide to how strongly the face binds it."]}, "run_times": ["a search for a fragment's poses with the learned potential PET-MAD (127 atoms): 2,155 s on 16 vCPUs (AMD EPYC).", "relaxations with a learned potential, and not DFT (127 atoms): 39 s on one shared H100.", "rev-vdW-DF2 relaxation of a slab, 5 runs (100 to 127 atoms): 225 to 7,255 s each on 16 vCPUs (AMD EPYC, Intel Xeon).", "rev-vdW-DF2 single point on a slab, with a search for lower electronic states, 3 runs (100 to 127 atoms): 417 to 685 s each on 16 vCPUs (AMD EPYC, Intel Xeon).", "r²SCAN+rVV10 single point on a slab, with a search for lower electronic states, 2 runs (100 to 127 atoms): 812 to 836 s each on 16 vCPUs (AMD EPYC, Intel Xeon).", "optB88-vdW single point on a slab, with a search for lower electronic states, 2 runs (100 to 127 atoms): 289 to 599 s each on 16 vCPUs (AMD EPYC, Intel Xeon).", "RPBE single point on a slab, with a search for lower electronic states, 2 runs (100 to 127 atoms): 297 to 728 s each on 16 vCPUs (AMD EPYC, Intel Xeon).", "rev-vdW-DF2 force constants of an adsorbate by finite differences in the DFT code, 5 runs (127 atoms): 1,729 to 3,317 s each on 16 vCPUs (AMD EPYC, Intel Xeon)."]}